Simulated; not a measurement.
{"formula": "Tm2S3", "space_group": "Ia-3", "property": "the gap in a hybrid that is tuned to an exact condition in this crystal", "method": {"name": "an optimally tuned hybrid, starting from the crystal as relaxed in r²SCAN", "program": "Our DFT code; Quantum ESPRESSO 7.5 and the patched development version 8.0dev_s227 for the tuning; Wannier90 4.0.3", "run_in": "an optimally tuned hybrid", "in_general": "It is a PBE-based variant of Wing et al.'s hybrid (arXiv:2012.03278). Exact exchange has a share 1/ε∞ at long range. At short range it is tuned until removing an electron from a valence Wannier function costs its level's depth. Elements beyond Ni bring spin–orbit coupling. On 16 simple solids' measured cells, ours missed measured gaps by 0.13 eV on average, 0.4 at worst, allowing for omitted zero-point motion. Quantum ESPRESSO gives the energies, Wannier90 the function, pydefect the images' term and our DFT code the bands. Our own scripts find the share and the function's level and spread, and take spin–orbit coupling and off-mesh edges from a simpler hybrid.", "caveats": ["With r²SCAN's permittivity in place of a hybrid's, this version's gaps lay 0.1 eV under the published method's on average in 16 solids, and 0.3 eV under at most.", "Our PAW files hold the 4f electrons of Tm in the core, as those of a trivalent ion, so its 4f moments and levels are left out unless a method treats that shell by name."]}, "notes": ["The crystal as relaxed in r²SCAN was calculated, with no atom moved, in a hybrid based on PBE whose share of exact exchange changes smoothly with the distance between electrons, from one value to another, and is half-way at 1.3 Å. That distance, set by a range parameter of 0.2 per bohr, is held fixed. Quantum ESPRESSO and Wannier90 tuned the share, and our DFT code gave the bands.", "The share at short range was tuned on a Wannier function of the topmost isolated valence bands (9 per formula unit), the one whose mean level was highest in a first trial. Its centre is at S, and its spread is 2.26 Å².", "The 4f electrons of Tm are held in the core, so this is the gap between the other bands, and any 4f level inside it is missed. The hybrid's stated error wasn't measured on such crystals.", "Our DFT code can't include spin–orbit coupling with that core."], "structure": {"cell": {"a": 12.488}, "sites": [["Tm", "8a", 0, 0, 0], ["Tm", "24d", 0.2981, 0, 0.25], ["S", "48e", 0.0892, 0.1434, 0.6335]], "relaxed_in": "r²SCAN", "starting_structure": "a measured one from the Crystallography Open Database"}, "values": {"band_gap_by_the_optimally_tuned_hybrid_in_eV": 3.8, "excess_of_the_least_direct_gap_over_the_band_gap_by_the_optimally_tuned_hybrid_in_eV": 0, "tuned_share_of_exact_exchange_at_short_range_in_%": 32.5, "spread_of_the_Wannier_function_that_it's_tuned_on_in_Å²": 2.26}, "notes_on_the_results": {"notes": ["At long range the share is 18.3%, the inverse of the electronic permittivity, which by perturbation theory in r²SCAN is 5.45.", "In exact theory, taking an electron out of the highest filled level costs just that level's depth. A solid's bands are too spread out to show whether a hybrid obeys this, so it is asked of the function. In a cell of 40 atoms, with 0.38 eV added for the hole's periodic images, taking the electron out cost 0.11 eV more than the depth at a share of 27%, and 0.01 eV more than the depth at a share of 32%. A straight line through those gives the tuned share, 32.5%. An error of a tenth in the images' term would move that by 1.9 points.", "Band gap in the tuned hybrid, without spin–orbit coupling: 3.80 eV, direct, at Γ."]}, "run_times": {"this_calculation": ["Our DFT code, r²SCAN DFPT permittivity and Born charges with their ground state (40 atoms, 3×3×3 k-mesh, 4×4×4 k-mesh for the field's response in a reduced basis): 3.6 min on 16 vCPUs (AMD EPYC).", "pydefect, image-charge correction: 3 s on 4 vCPUs (AMD EPYC).", "Our DFT code, PBE-based global hybrid single point with band energies (40 atoms, 3×3×3 k-mesh, bands at 3 k-points): 5.2 min on 32 vCPUs (AMD EPYC).", "Our DFT code, range-separated hybrid single point (40 atoms, 3×3×3 k-mesh): 2.7 min on 32 vCPUs (AMD EPYC)."]}}